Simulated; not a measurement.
{"step": "Al(N(CH3)2)I* → Al(N(CH3)2)* + I*", "face": "θ-CuAl₂(001)", "about": "Part of a network of reactions for the thermal atomic layer deposition of CuAl2 on itself. The slab was cut from the crystal at rev-vdW-DF2's lattice (a = 6.044, c = 4.870 Å), and is 7.1 Å thick, with its lowest 55% of atoms held and Al outermost. In rev-vdW-DF2 it had the lowest surface energy of 29 endings of 9 low-index faces that aren't polar, each in its smallest cell, at chemical potentials midway between those of the film's equilibria with its two neighbouring solids. In rev-vdW-DF2's tests of this slab with Cl, CO and an adatom, a finer k-mesh than the energies' moved an energy of adsorption by up to 0.07 eV (5.8%), a wider cell (where the site was the same) by 0.02 eV (1.8%), and more held layers by 0.10 eV (8.0%), where the percentages are of those energies' mean size. The film is taken to be this form of the crystal, though it may grow in another, or be amorphous.", "method": "Plane-wave PAW DFT in our DFT code. rev-vdW-DF2 made the structures and vibrations, from starts that learned potentials proposed, and r²SCAN+rVV10, optB88-vdW and RPBE are single points on those structures. optB88-vdW is close kin to rev-vdW-DF2, so their agreement shows little, and RPBE has no dispersion, so it binds large fragments too weakly. A star marks what is adsorbed. Each fragment is alone in its cell on a clean face, where a film that grows is crowded and rough. Energies are electronic, with no zero-point energy unless they say so. The slab is Al64Cu24, with its lowest 48 atoms held, in a cell of 1.46 nm² by 25 Å, with a dipole correction. Its k-mesh is 3×3 for structures and 3×3 for energies, which are extrapolated from a Gaussian smearing of 0.2 eV. Each energy had a search for lower electronic states. rev-vdW-DF2's also tested for a magnet, and the other methods have spin only where it found one. Wavenumbers are with the slab held still, so by the reduced mass the stretch of a bond to one of its atoms is too low, by up to about half where that atom is much the lighter. Reactants and products are each at their lowest found, and apart, from runs that aren't among those timed here. Atoms count as bonded within 1.22 times the sum of their covalent radii plus 0.1 Å, and hollows of different stacking aren't told apart.", "search": "The learned potential PET-MAD began 18 scans and 40 guesses with the bonds half made, and refined the lowest, which it also tried at 24 other places. Another learned potential climbed from 32 copies of the lowest tops. DFT tried 3 of the lowest paths, and a lower one may exist. Moves between sites and conformers are taken to be faster than the step. One calculator jumped between all these structures, which is the likely cause of any warning on its trajectory's energy.", "known_errors": ["Against 15 barriers of small molecules on Ru, Rh, Ir and NiAl, derived from measurements (three are those of functionals that match molecular beams, one of them RPBE), the mean absolute error was 0.41 eV (46% of the mean size) in rev-vdW-DF2, 0.50 (55%) in r²SCAN+rVV10, 0.35 (39%) in optB88-vdW and 0.16 (18%) in RPBE. On average rev-vdW-DF2 put the 7 from the gas 0.56 eV (77%) too low, the 5 splittings on the surface 0.29 eV (31%) too low and the 3 recombinations 0.28 eV (22%) too high. In rev-vdW-DF2, 29 differences between them of over 0.2 eV (0.87 on average) were 58% off, and 86% had the right sign. So rev-vdW-DF2 missed our pass mark (0.2 eV and 25%, with differences under 50% off and 85% right in sign). RPBE met it. Trends between faces are barely tested. No measured case had a halogen, a precursor or a large ligand, or was on Mo or a silicide.", "In all 26 whole reactions that were checked against tabulated enthalpies (of metal halides, carbonyls and RuO₄), all four methods put the way from the gaseous precursor to the film too far uphill, by a mean 1.6 to 1.9 eV a molecule (47% to 57% of the mean size). Their spread doesn't show this error, and how it's shared among the steps is unknown.", "A random 162 steps were searched again on PET-MAD alone, about three times as hard and from another seed. In rev-vdW-DF2 its top was over 0.1 eV lower (about 14% of a typical barrier) in 24, and that much higher in 11. Only 10 of the lower ones were converged saddles that lead to the products, and those were at most 0.5 eV lower.", "As a test of the program alone, VASP made r²SCAN+rVV10 single points on the same structures for 1099 steps of smaller fragments without spin. Its barriers differed from our DFT code's by a mean 0.004 eV (0.6% of their mean size), and by at most 0.03."], "outcome": "The top is a saddle that was converged on DFT's forces, with a negative curvature along its mode. DFT relaxations from its two sides gave the structures before and after it. Those could stop at 0.05 eV/Å, so either may be a shelf and no true minimum.", "top_above_the_reactants_eV": {"rev-vdW-DF2": 0.57, "r²SCAN+rVV10": 0.61, "optB88-vdW": 0.6, "RPBE": 0.76, "range": "0.19 eV, 30% of their mean size (0.04 eV without RPBE)"}, "reaction_energy_eV": {"rev-vdW-DF2": 0.41, "r²SCAN+rVV10": 0.4, "optB88-vdW": 0.56, "RPBE": 0.49, "range": "0.16 eV, 34% of their mean size (0.16 eV without RPBE)", "signs": "agree"}, "rates": {"about": "By transition-state theory, at kT/h over the highest in free energy of the top and the two sides, with no tunnelling, diffusion or count of equivalent paths. Where two fragments meet, a constant is per site, and is to be multiplied by both coverages. The adsorbate's atoms vibrate harmonically on a rigid slab, with imaginary modes and those under 50 cm⁻¹ raised to that, which understates the entropy of what is loosely bound.", "°C": [200, 300, 400], "forward": {"rev-vdW-DF2_zero_point_change_to_the_top_eV": -0.02, "rev-vdW-DF2_prefactor_over_the_top_at_300_°C_per_s": "2.3e+12", "log10_rate_constant_per_s": {"rev-vdW-DF2": [6.5, 7.6, 8.3], "r²SCAN+rVV10": [6.0, 7.1, 7.9], "optB88-vdW": [6.2, 7.3, 8.0], "RPBE": [4.4, 5.8, 6.8], "range": [2.1, 1.8, 1.5], "range_without_RPBE": [0.5, 0.5, 0.4]}}, "backward": {"rev-vdW-DF2_zero_point_change_to_the_top_eV": 0.0, "rev-vdW-DF2_prefactor_over_the_top_at_300_°C_per_s": "9.7e+11", "log10_rate_constant_per_s": {"rev-vdW-DF2": [10.3, 10.6, 10.8], "r²SCAN+rVV10": [9.7, 10.1, 10.4], "optB88-vdW": [11.5, 11.6, 11.7], "RPBE": [9.1, 9.6, 9.9], "range": [2.4, 2.0, 1.8], "range_without_RPBE": [1.8, 1.5, 1.3]}}}, "in_rev-vdW-DF2": {"apart": {"Al(N(CH3)2)I*": "Al to 3 Al; N to 1 Al", "Al(N(CH3)2)*": "Al to 4 Al and 1 Cu; N to 1 Al", "I*": "I to 2 Al"}, "along_the_path": {"before": {"eV_against_the_top_on_the_structures_mesh": -0.6, "parting_Al1–I11_Å": 2.55, "bonded": "Al to 3 Al; N to 1 Al"}, "top": {"eV_against_the_top_on_the_structures_mesh": 0.0, "parting_Al1–I11_Å": 4.11, "bonded": "Al to 3 Al; N to 1 Al; I to 2 Al"}, "after": {"eV_against_the_top_on_the_structures_mesh": -0.05, "parting_Al1–I11_Å": 4.64, "bonded": "Al to 3 Al; N to 1 Al; I to 2 Al"}}, "at_the_top": {"bonds_to_the_slab_Å": {"Al1–Al(s)": [2.56, 2.56, 2.97], "N6–Al(s)": [2.02], "I11–Al(s)": [2.68, 3.25]}, "own_bonds_Å": {"Al1–N6": 1.97, "C2–N6": 1.48, "N6–C7": 1.48}, "bader_charge_e": "not given, as its basins were doubtful", "work_function_eV": {"clean": 4.06, "with_it": 3.83}, "largest_move_of_a_slab_atom_Å": 0.77, "wavenumbers_cm-1": "25i 22 86 101 109 160 173 198 229 238 245 307 318 415 499 882 1014 1071 1092 1129 1203 1379 1405 1418 1434 1435 1450 2895 2898 2950 2953 2997 2997", "structure_Å": "Al1 0.00 0.00 1.92; C2 -2.57 0.86 2.96; H3 -2.32 0.61 4.01; H4 -3.37 1.62 2.97; H5 -2.95 -0.04 2.47; N6 -1.37 1.37 2.25; C7 -0.86 2.57 2.96; H8 -1.62 3.37 2.97; H9 -0.61 2.32 4.01; H10 0.04 2.95 2.46; I11 2.88 -2.87 2.52; Al(s) -1.76 1.76 0.30; Al(s) -1.08 -1.72 0.37; Al(s) 1.72 1.08 0.37; Al(s) 4.27 -4.27 -0.07; Al(s) 2.28 -2.28 -0.03"}}, "notes_on_the_results": {"doubts": ["The top moves an atom of the slab by 0.77 Å, so it doesn't simply lie on the face as that was cut."]}, "run_times": ["a search for a fragment's poses with the learned potential PET-MAD (99 atoms): 788 s on 16 vCPUs (Intel Xeon).", "a search for a step's saddles with the learned potential PET-MAD (99 atoms): 976 s on 16 vCPUs (Intel Xeon).", "rev-vdW-DF2 search for a saddle and its ends in our DFT code, with the learned potential PET-MAD choosing the steps, 2 runs (99 atoms): 671 to 1,944 s each on 16 vCPUs (AMD EPYC, Intel Xeon).", "rev-vdW-DF2 relaxation of a slab in our DFT code (88 atoms): 45 s on 16 vCPUs (AMD EPYC).", "rev-vdW-DF2 single point on a slab in our DFT code, with a search for lower electronic states, 3 runs (88 to 99 atoms): 29 to 450 s each on 16 vCPUs (AMD EPYC, Intel Xeon).", "r²SCAN+rVV10 single point on a slab in our DFT code, with a search for lower electronic states, 2 runs (88 to 99 atoms): 112 to 176 s each on 16 vCPUs (AMD EPYC).", "optB88-vdW single point on a slab in our DFT code, with a search for lower electronic states, 2 runs (88 to 99 atoms): 32 to 187 s each on 16 vCPUs (AMD EPYC).", "RPBE single point on a slab in our DFT code, with a search for lower electronic states, 2 runs (88 to 99 atoms): 34 to 56 s each on 16 vCPUs (AMD EPYC, Intel Xeon).", "searches for saddles and their ends with a learned potential, and not DFT (99 atoms): 22 s on one shared H100.", "rev-vdW-DF2 force constants of an adsorbate by finite differences in our DFT code, 2 runs (99 atoms): 1,198 to 2,175 s each on 16 vCPUs (Intel Xeon)."]}